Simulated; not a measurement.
{"formula": "Na3VCl6", "space_group": "C2", "property": "Bader charges", "method": {"name": "r²SCAN+U+rVV10 (U = 1 eV on V), with Bader's analysis of the density", "program": "our DFT code", "known_error": "In our tests on over 100 crystals, our DFT code's and VASP's mean charges of an element differed by 0.01 e in the median, and by about 0.3 e at most, in perchlorates, where our DFT code's match a calculation with all the electrons."}, "notes": ["A Bader charge is not an oxidation state: in a salt it's usually smaller, and in an alloy it also counts how the atoms share the space.", "Our own script averages the atoms' charges, and gives any maximum of the density on a bond between two like atoms of a non-metal or metalloid to those atoms.", "The remaining notes are on the crystal's structure and ground state.", "In our tests on five chlorides and bromides, the gap in r²SCAN with a U was up to 1.5 eV too narrow.", "r²SCAN+U+rVV10 can choose the wrong magnetic order, or give one to a crystal that really has none."], "caution": "The crystal's structure or ground state is in some doubt; see the notes after the results.", "structure": {"cell": {"a": 6.736, "b": 11.388, "c": 6.604, "beta": 110.66}, "sites": [["Na", "2a", 0, 0, 0], ["Na", "2a", 0, 0.3279, 0], ["Na", "2b", 0, 0.8422, 0.5], ["V", "2a", 0, 0.6613, 0], ["Cl", "4c", 0.2232, 0.8103, 0.2266], ["Cl", "4c", 0.2131, 0.6633, 0.7753], ["Cl", "4c", 0.2281, 0.512, 0.2268]], "relaxed_in": "r²SCAN+U+rVV10 (U = 1 eV on V)", "starting_structure": "a calculated one, made by putting other elements into a structure from the Materials Project or the Crystallography Open Database and relaxing it with the learned potential PET-OMat"}, "values": {"mean_charges_e": {"Na": 0.88, "V": 1.8, "Cl": -0.74}, "mean_basin_volumes_Å3": {"Na": 8.9, "V": 9.4, "Cl": 32.8}}, "ground_state": {"method": "r²SCAN+U+rVV10", "program": "our DFT code", "energy_above_hull_meV_per_atom": 20, "magnetic_order": "ferromagnetic", "kind_of_order_is_decided_in_this_method": false}, "notes_on_the_results": {"notes": ["The remaining notes are on the crystal's structure and ground state.", "Another structure of this formula, one built by analogy in space group P-31c, lies 13 meV per atom below the crystal.", "The magnetic order is undecided, since the lowest states are too close to rank with confidence.", "The gap depends on the order: in r²SCAN+U+rVV10 and on the same k-points, another state, with opposed spins and no net moment, has a gap that is 0.16 eV wider."]}, "run_times": {"this_property": ["Our DFT code, r²SCAN+U+rVV10 single point with Bader charges (10 atoms, 192 k-points, spin-polarised): 50 s on 16 vCPUs (Intel Xeon)."]}}